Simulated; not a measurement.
{"formula": "Ca5Au2N4", "space_group": "P4/ncc", "property": "band gap", "method": {"name": "HSE06, without phonons or spin–orbit coupling, but for the values that name the coupling", "program": "dft", "known_error": "In our tests on 150 semiconductors to which it gave 1 to 4 eV, HSE06 missed the measured gap by 0.3 eV on average, and was up to about 1 eV too narrow in ionic ones."}, "notes": ["HSE06's band edges were sought on its k-mesh, at points where the ground state's bands lie at or near their edges, and where its own levels pointed to a narrower gap. So a place that symmetry doesn't fix is usually taken from those bands, and is only rough.", "The change that spin–orbit coupling makes to the gap is from HSE06 made self-consistent with it.", "In our tests on 16 gaps under 4 eV, HSE06 with the coupling was 0.2 eV narrower than measured on average, and it can be 1 eV narrower in an ionic crystal.", "Coordinates of k are in the reciprocal axes of the conventional cell."], "structure": {"origin_choice": 2, "cell": {"a": 7.946, "c": 13.075}, "sites": [["Ca", "4c", 0.25, 0.25, 0.1325], ["Ca", "16g", 0.0767, 0.6338, 0.0855], ["Au", "8f", 0.092, 0.908, 0.25], ["N", "16g", 0.0505, 0.6382, 0.9045]], "relaxed_in": "r²SCAN", "starting_structure": "a calculated one from the Materials Project"}, "values": {"band_gap_eV": 1.13, "gap_type": "indirect, but nearly direct", "valence_top_at": "Γ", "conduction_bottom_at": "Z", "least_direct_gap_eV": 1.16, "least_direct_gap_at": "near k = (0, 0, 0.33)", "band_gap_with_spin_orbit_eV": 1.07, "least_direct_gap_with_spin_orbit_eV": 1.1}, "ground_state": {"method": "r²SCAN", "program": "dft", "energy_above_hull_meV_per_atom": 20, "band_gap_eV": 0.54, "band_gap_with_spin_orbit_eV": 0.47, "magnetic_order": "none"}, "notes_on_the_results": {"notes": ["At their nearest, the two edges' k-points lie 0.24 Å⁻¹ apart."]}, "run_times": {"this_property": ["HSE06 single point with band energies, 2 runs (44 atoms): 50 s (8 k-points, bands at 3 k-points) and 1.7 min (18 k-points, bands at 7 k-points) on 32 vCPUs (Intel Xeon).", "HSE06+SOC single point with band energies (44 atoms, 8 k-points, bands at 3 k-points): 8.1 min on 32 vCPUs (Intel Xeon).", "Together these used 5.7 vCPU-hours."]}}